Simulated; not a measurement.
{"formula": "Fe5O7", "space_group": "C2/m", "property": "magnetic ground state among collinear orders", "method": {"name": "r²SCAN", "program": "dft", "known_error": "On oxides and halides that come out as metals without a U in our tests, it told rightly whether a magnet has a net moment or is an antiferromagnet in 25 of 44, and gave moments to 32 of 38 that have no magnetic order. Its competing phases and elements may have used one too. Put on one zero, their energies agreed within 0.13 meV per atom in nine of ten, but about one magnetic run in fifty ended in another state."}, "notes": ["The moments are spins alone, and a site's is that within a sphere whose radius is about 0.4 of its atom's shortest bond.", "A label such as Fe1 counts that element's sites, in the structure's order.", "Without a U, r²SCAN can turn an insulating oxide or halide with moments into a metal.", "r²SCAN can give a metal moments that are too large, or that the real one lacks, and can choose the wrong order."], "caution": "Some of these results are doubtful; see the notes after them.", "structure": {"cell": {"a": 9.689, "b": 2.797, "c": 8.736, "beta": 105.69}, "sites": [["Fe", "2a", 0, 0, 0], ["Fe", "4i", 0.1068, 0, 0.4128], ["Fe", "4i", 0.2999, 0, 0.1951], ["O", "2d", 0, 0.5, 0.5], ["O", "4i", 0.0467, 0, 0.7888], ["O", "4i", 0.259, 0, 0.6393], ["O", "4i", 0.3431, 0, 0.9407]], "relaxed_in": "r²SCAN", "starting_structure": "a calculated one from the Materials Project"}, "values": {"magnetic_order": "antiferromagnetic", "kind_of_order_is_decided_in_this_method": false, "net_moment_μB_per_formula_unit": 0.0, "site_moments_μB": {"Fe1": [3.67, -3.67], "Fe2": [3.66, -3.66], "Fe3": [3.77, -3.77], "O2": [0.04, -0.04], "O3": [0.03, -0.03], "O4": [0.06, -0.06]}, "list_of_orders": [{"order": "the ground state's order (spins opposed in all of the Fe2–Fe2 pairs at 2.85 Å, none at 2.87 Å, all of the Fe1–Fe3 pairs at 2.95 Å, all of the Fe2–Fe3 pairs at 3.05 Å, all of the Fe2–Fe2 pairs at 4.04 Å, all of the Fe1–Fe3 pairs at 4.11 Å and all of the Fe2–Fe3 pairs at 4.19 Å)", "energy_meV_per_magnetic_atom": -139}, {"order": "spins opposed in all of the Fe2–Fe2 pairs at 2.85 Å, none at 2.87 Å, all of the Fe1–Fe3 pairs at 2.95 Å, none of the Fe2–Fe3 pairs at 3.05 Å, all of the Fe2–Fe2 pairs at 4.04 Å, all of the Fe1–Fe3 pairs at 4.11 Å and none of the Fe2–Fe3 pairs at 4.19 Å", "energy_meV_per_magnetic_atom": -138}, {"order": "spins opposed in all of the Fe2–Fe2 pairs at 2.85 Å, none at 2.87 Å, half of the Fe1–Fe3 pairs at 2.95 Å, all of the Fe2–Fe3 pairs at 3.05 Å, all of the Fe2–Fe2 pairs at 4.04 Å, half of the Fe1–Fe3 pairs at 4.11 Å and all of the Fe2–Fe3 pairs at 4.19 Å", "energy_meV_per_magnetic_atom": -137}, {"order": "parallel spins", "energy_meV_per_magnetic_atom": 0}]}, "ground_state": {"method": "r²SCAN", "program": "dft", "energy_above_hull_meV_per_atom": 131}, "notes_on_the_results": {"notes": ["By their coarse meshes of k-points, the list's energies can be several meV off.", "In r²SCAN+U the crystal comes out ferrimagnetic instead.", "The magnetic order is undecided, since the lowest states are too close to rank with confidence. One of them has a net moment of 4.5 μB per formula unit, and the values are for another. Spins are parallel out to 2.80 Å, and opposed in all of the Fe2–Fe2 pairs at 2.88 Å and in all of the Fe1–Fe3 pairs at 2.94 Å. The spins form alternating (001) layers, 1.5 to 1.8 Å apart. The pairs that O bridges at over 140° are Fe–O–Fe at 4.02 to 4.11 Å (151 to 180°), all opposed.", "This is the lowest state found from 31 collinear starts. The list's distances and energies, per Fe, are from rougher runs with fewer k-points, on the structure relaxed from parallel spins. With the two compared states relaxed and with the full k-points, this state lies 155 meV per Fe below parallel spins. The list leaves out further states, from −137 up.", "By our own fit to the orders' energies, the couplings compete. So a non-collinear order, which this search leaves out, may be lower."]}}